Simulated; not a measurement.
{"material": "La10Si8O3", "space_group": "P6/mmm (191)", "method": "Plane-wave PAW DFT in our DFT code, on a perfect, fully ordered crystal, which may really be disordered, or stable only at another pressure or temperature. The main method, r²SCAN, relaxed it at 0 K within its space group, and searched its primitive cell for a lower electronic or magnetic state. Its Fermi surface is in r²SCAN, PBEsol, LAK (the meta-GGA of Lebeda, Aschebrock and Kümmel), HSE06 and r²SCAN with spin–orbit coupling, all from that structure and any moments, with no further search. Spin–orbit coupling is left out unless it's named. The interpolated bands were cut into sheets at a row of energies, for a thermal mean at 295 K, and Chambers's formula was summed over the electrons' semiclassical orbits on them, without magnetic breakdown. Except in any section on phonons, the scattering isn't calculated. Every state is assumed to have either the same mean free path λ or the same relaxation time, whose size then cancels from the weak-field Hall coefficient. In r²SCAN, PBEsol, LAK, HSE06 and r²SCAN with spin–orbit coupling the sheets are the program's coarser ones, since the run with the usual ones failed. The Hall tensors for assumed scattering in r²SCAN, PBEsol, LAK, HSE06 and r²SCAN with spin–orbit coupling, at 295 K, and any bands' parts of them, come instead from further runs, in which our own code summed the weak-field limit of Chambers's formula over the sheets' triangles, with no orbits. Those sheets were cut at the usual accuracy. In PBEsol that sum took a denser row of energies, since its terms change sharply with energy.", "definitions": "The Hall tensor R is that of E = (R B) × J, and is negative for electrons. Its mean is a third of its trace. The Hall density is 1/|eR|, from that mean, and counts the carriers only for a single round pocket. ρλ is the resistivity times an equal path, and its mean is that of the mean conductivity. The Hall mobility is the size of the mean R over the mean resistivity, so in an anisotropic metal it mixes directions. It's left out where the anisotropy is extreme, or puts it above the mobility for every choice of axes. The ballistic conductance is per area of the named plane. x lies along a, y in the plane of a and b, and z at right angles to both.", "tests": "Our tests, as shares of a Hall tensor's largest component (or of 0.5e-10 m³/C, if that is more), for assumed scattering: in the main method, finer meshes and sheets moved about 4,000 metals' tensors at 0 K by a median 0.3%, about one in 100 by over 10%, and the worst by 56%. Our own sum over the triangles stands in for the orbits where the usual sheets failed, where ρλ differs over tenfold between directions, or where the tensors at 0 and 295 K lie very far apart. In PBEsol, VASP with BoltzTraP2 repeated 131 cells of up to 8 atoms within a median 2.5% for equal paths and 5% for equal times, though a tenth were over about 20% off, and the worst 73%. The finer settings moved the mean transverse magnetoresistance at 100 T nm by a median 0.3% of itself and up to 20%, where it's over 0.001%. HSE06's k-mesh is twice as coarse as the others', and neither it nor the phonons' meshes were tested.", "lab_check": "Our Hall coefficients missed their lab check, which was fixed beforehand for equal paths. In 15 nonmagnetic compounds at room temperature, two of them silicides and none an aluminide, the main method's differed from the measured ones by a median 59%, with one sign wrong, and 5 of 14 elements' signs were wrong too. For equal times the compounds' differed by 57%, with no sign wrong. With the phonons' own scattering they differed by 39%, with no sign wrong, in the 14 that gave a value. Most of the measurements are of films or were read off figures, and three doubtful ones were left out. Other studies of three of our worst misses, which we looked for only afterwards, differ from those used by up to tenfold and lie nearer to ours, so these figures may overstate our errors up to twofold.", "doubts": ["Some of these results are doubtful; see the notes after them."], "with_the_phonons'_scattering": "Its phonons weren't calculated, so its stability is unchecked too.", "Hall_coefficient_at_295_K_for_assumed_scattering_1e-10_m3_C": {"r²SCAN": {"equal_mean_free_paths": {"field along a": 0.049, "field along c": -8.82, "mean": -2.91}, "equal_relaxation_times": {"field along a": 0.036, "field along c": -7.07, "mean": -2.33}}, "PBEsol": {"equal_mean_free_paths": {"field along a": -2.69, "field along c": 1.98, "mean": -1.14}, "equal_relaxation_times": {"field along a": -2.91, "field along c": 1.95, "mean": -1.29}}, "LAK": {"equal_mean_free_paths": {"field along a": 0.508, "field along c": -7.89, "mean": -2.29}, "equal_relaxation_times": {"field along a": -0.164, "field along c": -6.53, "mean": -2.29}}, "HSE06": {"equal_mean_free_paths": {"field along a": 3.13, "field along c": -8.06, "mean": -0.603}, "equal_relaxation_times": {"field along a": 1.14, "field along c": -8.07, "mean": -1.93}}, "r²SCAN with spin–orbit coupling": {"equal_mean_free_paths": {"field along a": 0.443, "field along c": -6.94, "mean": -2.02}, "equal_relaxation_times": {"field along a": -0.026, "field along c": -6.74, "mean": -2.26}}}, "its_mean_for_equal_paths": {"sign": "All 5 methods with a value have it negative, though they share that assumption.", "range_across_methods_1e-10_m3_C": 2.31, "as_percent_of_their_mean_size": 130.0}, "from_that_mean": {"r²SCAN": {"sign": "as of electrons", "Hall_density_1e22_per_cm3": 2.15, "Hall_density_per_atom": 0.5, "Hall_mobility_for_each_nm_of_path_cm2_V_s": 0.796}, "PBEsol": {"sign": "as of electrons", "Hall_density_1e22_per_cm3": 5.5, "Hall_density_per_atom": 1.28, "Hall_mobility_for_each_nm_of_path_cm2_V_s": 0.346}, "LAK": {"sign": "as of electrons", "Hall_density_1e22_per_cm3": 2.72, "Hall_density_per_atom": 0.634, "Hall_mobility_for_each_nm_of_path_cm2_V_s": 0.613}, "r²SCAN with spin–orbit coupling": {"sign": "as of electrons", "Hall_density_1e22_per_cm3": 3.1, "Hall_density_per_atom": 0.721, "Hall_mobility_for_each_nm_of_path_cm2_V_s": 0.542}}, "by_band_in_r²SCAN_for_equal_paths": {"about": "The bands near the Fermi level, upwards in energy, but for those with next to no part. Two that a screw axis sticks together on a face of the zone count as one.", "bands": [{"percent_of_the_conductivity": 10.5, "part_of_the_mean_Hall_coefficient_1e-10_m3_C": 4.1}, {"percent_of_the_conductivity": 44.1, "part_of_the_mean_Hall_coefficient_1e-10_m3_C": 3.1}, {"percent_of_the_conductivity": 23.8, "part_of_the_mean_Hall_coefficient_1e-10_m3_C": 0.7}, {"percent_of_the_conductivity": 18.0, "part_of_the_mean_Hall_coefficient_1e-10_m3_C": -7.84}, {"percent_of_the_conductivity": 3.6, "part_of_the_mean_Hall_coefficient_1e-10_m3_C": -2.92}, {"percent_of_the_conductivity": 0.0, "part_of_the_mean_Hall_coefficient_1e-10_m3_C": -0.039}, {"percent_of_the_conductivity": 0.0, "part_of_the_mean_Hall_coefficient_1e-10_m3_C": -0.01}]}, "magnetoresistance": {"about": "The rise of the resistivity in a field, in % and to no finer than 0.001, for equal paths. It depends only on the field times the path. A mean is over fields and currents along x, y and z. These values have no lab check.", "transverse_mean": {"r²SCAN": {"100 T nm": 6.1, "1000 T nm": 110.0}, "PBEsol": {"100 T nm": 6.4, "1000 T nm": 120.0}, "LAK": {"100 T nm": 5.3, "1000 T nm": 100.0}, "HSE06": {"100 T nm": 5.6, "1000 T nm": 110.0}, "r²SCAN with spin–orbit coupling": {"100 T nm": 5.5, "1000 T nm": 110.0}}, "longitudinal_mean": {"r²SCAN": {"100 T nm": 3.5, "1000 T nm": 37.0}, "PBEsol": {"100 T nm": 3.8, "1000 T nm": 43.0}, "LAK": {"100 T nm": 3.0, "1000 T nm": 33.0}, "HSE06": {"100 T nm": 3.4, "1000 T nm": 39.0}, "r²SCAN with spin–orbit coupling": {"100 T nm": 3.1, "1000 T nm": 35.0}}, "in_r²SCAN_at_100_T_nm": {"field along x": {"current along x": 4.1, "current along y": 7.5, "current along z": 3.3}, "field along y": {"current along x": 7.5, "current along y": 4.2, "current along z": 3.3}, "field along z": {"current along x": 7.4, "current along y": 7.4, "current along z": 2.3}}}, "Fermi_surface": {"r²SCAN": {"rho_lambda_1e-16_ohm_m2": {"along a": 39.1, "along c": 32.2, "mean": 36.5}, "mean_speed_1e5_m_s": 2.9, "ballistic_conductance_1e15_S_m2": {"(0001)": 0.206, "(10-10)": 0.191, "(11-20)": 0.191, "(10-11)": 0.215}}, "PBEsol": {"rho_lambda_1e-16_ohm_m2": {"along a": 35.6, "along c": 28.3, "mean": 32.8}, "mean_speed_1e5_m_s": 2.79, "ballistic_conductance_1e15_S_m2": {"(0001)": 0.237, "(10-10)": 0.213, "(11-20)": 0.212, "(10-11)": 0.243}}, "LAK": {"rho_lambda_1e-16_ohm_m2": {"along a": 40.0, "along c": 33.1, "mean": 37.4}, "mean_speed_1e5_m_s": 2.94, "ballistic_conductance_1e15_S_m2": {"(0001)": 0.198, "(10-10)": 0.186, "(11-20)": 0.185, "(10-11)": 0.21}}, "HSE06": {"rho_lambda_1e-16_ohm_m2": {"along a": 41.6, "along c": 33.2, "mean": 38.4}, "mean_speed_1e5_m_s": 3.4, "ballistic_conductance_1e15_S_m2": {"(0001)": 0.198, "(10-10)": 0.18, "(11-20)": 0.18, "(10-11)": 0.207}}, "r²SCAN with spin–orbit coupling": {"rho_lambda_1e-16_ohm_m2": {"along a": 40.0, "along c": 32.6, "mean": 37.2}, "mean_speed_1e5_m_s": 2.89, "ballistic_conductance_1e15_S_m2": {"(0001)": 0.203, "(10-10)": 0.187, "(11-20)": 0.187, "(10-11)": 0.212}}}, "at_0_K": {"Hall_coefficient_1e-10_m3_C": {"r²SCAN": {"equal_mean_free_paths": {"field along a": 5.0, "field along c": -22.8, "mean": -4.25}, "equal_relaxation_times": {"field along a": 3.53, "field along c": -12.9, "mean": -1.95}}}, "largest_change_of_a_component_with_finer_meshes_and_sheets_in_r²SCAN": {"equal_mean_free_paths": {"1e-10_m3_C": 0.092, "percent_of_the_largest_component": 0.4}, "equal_relaxation_times": {"1e-10_m3_C": 0.074, "percent_of_the_largest_component": 0.6}}}, "copper_calculated_likewise": {"Hall_coefficient_at_295_K_1e-10_m3_C": {"with_the_phonons'_scattering": {"r²SCAN": -0.399, "PBEsol": -0.389, "RPBE": -0.477}, "equal_mean_free_paths": {"r²SCAN": -0.357, "PBEsol": -0.358, "LAK": -0.35, "HSE06": -0.375}, "equal_relaxation_times": {"r²SCAN": -0.452, "PBEsol": -0.453, "LAK": -0.444, "HSE06": -0.472}}, "transverse_magnetoresistance_at_100_T_nm_percent": {"r²SCAN": 0.027, "PBEsol": 0.027, "LAK": 0.027, "HSE06": 0.028}}, "structure_in_r²SCAN": {"conventional_cell": {"lengths_A": [10.9841, 10.9841, 4.6796], "angles_deg": [90.0, 90.0, 120.0]}, "primitive_vectors_A": [[10.9841, 0.0, 0.0], [-5.492, 9.5125, 0.0], [0.0, 0.0, 4.6796]], "fractional_sites": [["La", 0.0, 0.0, 0.0], ["La", 0.5, 0.0, 0.5], ["La", 0.0, 0.5, 0.5], ["La", 0.5, 0.5, 0.5], ["La", 0.2098, 0.4196, 0.0], ["La", 0.5804, 0.7902, 0.0], ["La", 0.2098, 0.7902, 0.0], ["La", 0.7902, 0.5804, 0.0], ["La", 0.4196, 0.2098, 0.0], ["La", 0.7902, 0.2098, 0.0], ["Si", 0.3333, 0.6667, 0.5], ["Si", 0.6667, 0.3333, 0.5], ["Si", 0.2172, 0.0, 0.5], ["Si", 0.0, 0.2172, 0.5], ["Si", 0.7828, 0.7828, 0.5], ["Si", 0.7828, 0.0, 0.5], ["Si", 0.0, 0.7828, 0.5], ["Si", 0.2172, 0.2172, 0.5], ["O", 0.5, 0.0, 0.0], ["O", 0.0, 0.5, 0.0], ["O", 0.5, 0.5, 0.0]]}, "notes_on_the_results": {"doubts": ["In HSE06 the program warned of a possible lower state, with a gap or unpaired spins, though true metals can get that warning too. None was searched for.", "In r²SCAN its bands' parts of the mean Hall coefficient for equal paths nearly cancel, so unequal scattering could change even its sign.", "In r²SCAN the Hall tensor's terms change sharply with energy, which our row of energies may not resolve, so at 295 K it may be 10% off or more."]}, "run_times": ["r²SCAN relaxation of the crystal, with a search for lower electronic states, in our DFT code (21 atoms): 233 s on 32 vCPUs (AMD EPYC).", "r²SCAN Fermi sheets at 295 K, with their orbits in a magnetic field, in our DFT code, in which at least one calculation stopped for want of memory: 376 s on 16 vCPUs (Intel Xeon).", "r²SCAN Fermi sheets at 295 K, with their orbits in a magnetic field, in our DFT code (21 atoms): 240 s on 16 vCPUs (AMD EPYC).", "r²SCAN Fermi sheets at 0 K, with their orbits in a magnetic field, in our DFT code, 2 runs (21 atoms): 210 to 414 s each on 16 vCPUs (AMD EPYC 9755, Intel Xeon).", "PBEsol Fermi sheets at 295 K, with their orbits in a magnetic field, in our DFT code, in which at least one calculation stopped for want of memory: 220 s on 16 vCPUs (AMD EPYC).", "PBEsol Fermi sheets at 295 K, with their orbits in a magnetic field, in our DFT code (21 atoms): 136 s on 16 vCPUs (AMD EPYC).", "LAK Fermi sheets at 295 K, with their orbits in a magnetic field, in our DFT code, in which at least one calculation stopped for want of memory: 852 s on 16 vCPUs (Intel Xeon).", "LAK Fermi sheets at 295 K, with their orbits in a magnetic field, in our DFT code (21 atoms): 121 s on 16 vCPUs (AMD EPYC).", "HSE06 Fermi sheets at 295 K, with their orbits in a magnetic field, in our DFT code, in which at least one calculation stopped for want of memory: 855 s on 16 vCPUs (Intel Xeon).", "HSE06 Fermi sheets at 295 K, with their orbits in a magnetic field, in our DFT code (21 atoms): 399 s on 16 vCPUs (Intel Xeon).", "r²SCAN with spin–orbit coupling Fermi sheets at 295 K, with their orbits in a magnetic field, in our DFT code, in which at least one calculation stopped for want of memory: 800 s on 16 vCPUs (AMD EPYC).", "r²SCAN with spin–orbit coupling Fermi sheets at 295 K, with their orbits in a magnetic field, in our DFT code (21 atoms): 301 s on 16 vCPUs (AMD EPYC).", "r²SCAN Fermi sheets at 295 K, for the sum over their triangles, in our DFT code (21 atoms): 1,169 s on 16 vCPUs (Intel Xeon).", "PBEsol Fermi sheets at 295 K, for the sum over their triangles, in our DFT code, 2 runs (21 atoms): 992 to 1,200 s each on 16 vCPUs (AMD EPYC, Intel Xeon).", "LAK Fermi sheets at 295 K, for the sum over their triangles, in our DFT code (21 atoms): 461 s on 16 vCPUs (AMD EPYC).", "HSE06 Fermi sheets at 295 K, for the sum over their triangles, in our DFT code (21 atoms): 2,099 s on 16 vCPUs (AMD EPYC).", "r²SCAN with spin–orbit coupling Fermi sheets at 295 K, for the sum over their triangles, in our DFT code, in which at least one calculation stopped for want of memory: 356 s on 16 vCPUs (Intel Xeon).", "r²SCAN with spin–orbit coupling Fermi sheets at 295 K, for the sum over their triangles, in our DFT code (21 atoms): 1,262 s on 32 vCPUs (AMD EPYC)."]}